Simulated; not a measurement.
{"formula": "KTlSc2S4", "space_group": "P-6m2", "property": "Bader charges", "method": {"name": "r²SCAN, with Bader's analysis of the density", "program": "our DFT code", "known_error": "In our tests on over 100 crystals, our DFT code's and VASP's mean charges of an element differed by 0.01 e in the median, and by about 0.3 e at most, in perchlorates, where our DFT code's match a calculation with all the electrons."}, "notes": ["Sites are numbered by element in the order of the structure's list, and are given only where an element's atoms differ by 0.05 e or more.", "A Bader charge is not an oxidation state: in a salt it's usually smaller, and in an alloy it also counts how the atoms share the space.", "Our own script averages the atoms' charges, and gives any maximum of the density on a bond between two like atoms of a non-metal or metalloid to those atoms.", "The values leave out spin–orbit coupling.", "The remaining notes are on the crystal's structure and ground state.", "The gap in r²SCAN is typically 20 to 30% too narrow, by our tests.", "With spin–orbit coupling a gap in r²SCAN is usually too narrow, so it needn't be nearer the real one than the gap without."], "structure": {"cell": {"a": 3.804, "c": 14.75}, "sites": [["K", "1a", 0, 0, 0], ["Tl", "1d", "1/3", "2/3", 0.5], ["Sc", "2i", "2/3", "1/3", 0.2473], ["S", "2g", 0, 0, 0.3426], ["S", "2h", "1/3", "2/3", 0.1517]], "relaxed_in": "r²SCAN", "starting_structure": "a calculated one from the Open Quantum Materials Database"}, "values": {"mean_charges_e": {"K": 0.8, "Tl": 0.62, "Sc": 1.89, "S": -1.3}, "charges_of_unlike_sites_e": {"S1": -1.25, "S2": -1.35}, "mean_basin_volumes_Å3": {"K": 20.5, "Tl": 28.0, "Sc": 10.2, "S": 29.0}}, "ground_state": {"method": "r²SCAN", "program": "our DFT code", "energy_above_hull_meV_per_atom": 2, "magnetic_order": "none"}, "run_times": {"this_property": ["Our DFT code, r²SCAN single point with Bader charges (8 atoms, 300 k-points): 7 s on 4 vCPUs (AMD EPYC)."]}}